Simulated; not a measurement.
{"formula": "K2SnAs2O6", "space_group": "P-3m1", "property": "relaxed structure and formation energy", "method": {"name": "r²SCAN", "program": "dft", "known_error": "On oxides and halides in our tests, it missed measured formation enthalpies by 0.07 eV per atom and volumes by 1% on average. Its competing phases and elements may have used any of our builds. Put on one zero, their energies agreed within 0.13 meV per atom in nine of ten, but about one magnetic run in fifty ended in another state."}, "notes": ["A learned potential took the relaxation's first steps, and DFT finished it. No distortion of lower symmetry was looked for, except any that an order of spins or orbitals brings, so the crystal may be unstable against one.", "The values with spin–orbit coupling rest on a further run, with no atom moved. All the others leave it out.", "The hull is built from a list of measured and predicted phases of these elements, in the same method. Most of those were relaxed by a learned potential and then loosely by DFT, which in a few left the potential's cell as it was.", "Our list of phases has no other structure of this formula, so none was compared.", "The gap in r²SCAN is typically 20 to 30% too narrow, by our tests."], "values": {"formation_energy_eV_per_atom": -1.691, "energy_above_hull_meV_per_atom": 32, "cohesive_energy_eV_per_atom": 4.21, "band_gap_eV": 3.35, "gap_is_direct": false, "least_direct_gap_eV": 3.84, "density_g_per_cm3": 4.27, "volume_Å3_per_atom": 15.66, "magnetic_order": "none", "formation_energy_with_spin_orbit_eV_per_atom": -1.688, "band_gap_with_spin_orbit_eV": 3.36, "least_direct_gap_with_spin_orbit_eV": 3.84, "dimensions_of_bonding": 3, "is_polar": false, "nearest_neighbours_Å": {"As–O": 1.78, "Sn–O": 2.1, "K–O": 2.91}, "neighbours": {"K": "9 O (3 at 2.91 and 6 at 3.11 Å) and 1 As at 3.08 Å [1 more As at 3.31 Å]", "Sn": "6 O at 2.10 Å [SnO₆ octahedron, angles 86 to 94°]", "As": "3 O at 1.78 Å and 1 K at 3.08 Å", "O": "1 As at 1.78 Å, 1 Sn at 2.10 Å (As–O–Sn 113°) and 3 K (1 at 2.91 and 2 at 3.11 Å)"}, "shortest_distances_of_other_pairs_Å": {"K–K": 3.4}, "lowest_mixture_of_other_formulas": [{"formula": "KAsO2", "space_group": "Pbcm", "share_of_atoms": 0.727, "formation_energy_eV_per_atom": -1.669, "structure_is_from": "the Materials Project"}, {"formula": "SnO2", "space_group": "P4_2/mnm", "share_of_atoms": 0.273, "formation_energy_eV_per_atom": -1.869, "structure_is_from": "the Materials Project"}], "energy_above_that_mixture_meV_per_atom": 32}, "structure": {"cell": {"a": 5.579, "c": 6.389}, "sites": [["K", "2d", "1/3", "2/3", 0.4149], ["Sn", "1a", 0, 0, 0], ["As", "2d", "1/3", "2/3", 0.9328], ["O", "6i", 0.1719, 0.8281, 0.7987]], "relaxed_in": "r²SCAN", "before_relaxation": {"source": "a calculated one, made by putting other elements into a structure from the Materials Project or the Crystallography Open Database and relaxing it with the learned potential PET-OMat", "space_group": "P-3m1", "cell": {"a": 5.671, "c": 6.476}, "sites": [["K", "2d", "1/3", "2/3", 0.4141], ["Sn", "1a", 0, 0, 0], ["As", "2d", "1/3", "2/3", 0.9338], ["O", "6i", 0.1718, 0.8282, 0.798]]}}, "notes_on_the_results": {"notes": ["Through its 6 O, Sn shares corners with 6 As. Through its 3 O, As shares corners with 3 Sn. That count leaves out K.", "The formation energy is relative to bcc K, grey Sn, black As (not its usual form) and O₂ molecules.", "No moments survive from a start with parallel spins.", "The band gap is indirect, from H to a point near k = (0, 0, 0.19). The least direct gap lies at a point near k = (0, 0, 0.22). Here k is in the reciprocal axes of the conventional cell."]}, "run_times": {"relaxation_and_ground_state": ["The learned potential PET-MAD, first guess at the structure, which DFT may not use (11 atoms): 11 s on 4 vCPUs (Intel Xeon).", "r²SCAN single point, 3 runs (11 atoms): from 5 s (36 k-points) to 20 s (4×4×4 k-mesh, spin-polarised) on 4 vCPUs (Intel Xeon), summing to 36 s.", "r²SCAN relaxation (11 atoms, 4×4×4 k-mesh, 5 steps): 9 s on 4 vCPUs (Intel Xeon).", "r²SCAN single point with band energies, 3 runs (11 atoms, 4×4×4 k-mesh): from 9 s (bands at 30 k-points) to 16 s (bands at 79 k-points) on 4 vCPUs (Intel Xeon), summing to 36 s.", "r²SCAN+SOC single point with band energies (11 atoms, 36 k-points, bands at 14 k-points): 4 s on 16 vCPUs (AMD EPYC).", "Together these used 7.2 vCPU-minutes."]}}